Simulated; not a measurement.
{"formula": "Na2SrMnBr8", "space_group": "P2/m", "property": "electric field gradients and quadrupole couplings", "method": {"name": "r²SCAN+U+rVV10 (U = 1.7 eV on Mn)", "program": "dft", "known_error": "In our tests on 74 crystals, none a known magnet or with a U, 83 quadrupole couplings lay typically 10% from the measured ones, but small ones can be far off, and in four salts with nearly degenerate d orbitals Fe's Mössbauer splittings were mostly 1.6 to 3 times too large."}, "notes": ["The gradients are for atoms at rest. Vzz is the tensor's principal value of largest size. A coupling is the size of eQVzz/h, for the isotope's tabulated quadrupole moment Q (Stone, IAEA, INDC(NDS)-0833, 2021). A site's number counts its element's sites in the structure's order.", "The gradients are those of the magnetic state, whose order, uneven filling of the orbitals or slight distortion can give a site a gradient or an asymmetry that the structure's symmetry forbids. Where it makes a site's atoms differ, the largest is given. An NQR line leaves out the hyperfine field of that order, which would split it.", "The remaining notes are on the crystal's structure and ground state.", "In our tests on five chlorides and bromides, the gap in r²SCAN with a U was up to 1.5 eV too narrow.", "r²SCAN+U+rVV10 can choose the wrong magnetic order, or give one to a crystal that really has none."], "caution": "The crystal's structure or ground state is in some doubt; see the notes after the results.", "values": {"sites": {"Na": {"Vzz_1e21_V_per_m2": 0.38, "asymmetry": 0.63, "isotope": "23Na", "quadrupole_coupling_size_MHz": 0.949, "highest_NQR_line_MHz": 0.505}, "Sr": {"Vzz_1e21_V_per_m2": 5.52, "asymmetry": 0.3, "isotope": "87Sr", "quadrupole_coupling_size_MHz": 40.7, "highest_NQR_line_MHz": 6.74}, "Mn": {"Vzz_1e21_V_per_m2": -2.15, "asymmetry": 0.09, "isotope": "55Mn", "quadrupole_coupling_size_MHz": 17.2, "highest_NQR_line_MHz": 5.15}, "Br1": {"Vzz_1e21_V_per_m2": 5.14, "asymmetry": 0.66, "Vzz_axis": "at 69° to its shortest bond (to Na)", "isotope": "79Br", "quadrupole_coupling_size_MHz": 38.3, "highest_NQR_line_MHz": 20.5}, "Br2": {"Vzz_1e21_V_per_m2": 41.5, "asymmetry": 0.06, "Vzz_axis": "towards a neighbouring Mn", "isotope": "79Br", "quadrupole_coupling_size_MHz": 310, "highest_NQR_line_MHz": 155}, "Br3": {"Vzz_1e21_V_per_m2": 37.8, "asymmetry": 0.19, "Vzz_axis": "towards a neighbouring Mn", "isotope": "79Br", "quadrupole_coupling_size_MHz": 282, "highest_NQR_line_MHz": 142}}}, "structure": {"cell": {"a": 6.164, "b": 8.56, "c": 7.05, "beta": 108.24}, "sites": [["Na", "2i", 0, 0.2505, 0], ["Sr", "1c", 0, 0, 0.5], ["Mn", "1f", 0, 0.5, 0.5], ["Br", "2m", 0.2847, 0, 0.2182], ["Br", "2n", 0.2322, 0.5, 0.2736], ["Br", "4o", 0.2551, 0.293, 0.7122]], "relaxed_in": "r²SCAN+U+rVV10 (U = 1.7 eV on Mn)", "starting_structure": "a calculated one from the Alexandria database"}, "ground_state": {"method": "r²SCAN+U+rVV10", "program": "dft", "energy_above_hull_meV_per_atom": 109, "magnetic_order": "ferromagnetic", "kind_of_order_is_decided_in_this_method": false}, "notes_on_the_results": {"notes": ["By Löwdin's projections, Br1's p orbital along the axis of Vzz holds 1.83 electrons, and the two across it 1.87 each on average; Br2's p orbital along the axis of Vzz holds 1.59 electrons, and the two across it 1.93 each on average; Br3's p orbital along the axis of Vzz holds 1.59 electrons, and the two across it 1.89 each on average. These counts move charge from anions to cations, so they compare only between sites with like neighbours, and to about 0.03 electron. In our tests such counts followed large changes of a gradient, but not always those of about 10%.", "The remaining notes are on the crystal's structure and ground state.", "The magnetic order is undecided, since the lowest states are too close to rank with confidence.", "The gap depends on the order: in r²SCAN+U+rVV10 and on the same k-points, another state, with opposed spins and no net moment, has a gap that is 0.12 eV wider.", "The electrons with a U may settle in several states, and this is the lowest that a search found in this cell."]}, "run_times": {"this_property": ["r²SCAN+U+rVV10 single point with electric field gradients (12 atoms, 192 k-points, spin-polarised): 50 s on 16 vCPUs (Intel Xeon).", "r²SCAN+U+rVV10 single point (12 atoms, 192 k-points, spin-polarised): 79 s on 16 vCPUs (Intel Xeon).", "Together these used 34 vCPU-minutes."]}}